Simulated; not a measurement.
{"formula": "Rb2YUS4", "space_group": "P2/m", "property": "magnetic ground state among collinear orders", "method": {"name": "r²SCAN+rVV10", "program": "dft", "known_error": "On compounds of Ce, Yb and the actinides in our tests, it told rightly whether a magnet has a net moment or is an antiferromagnet in 29 of 41, and gave moments to 30 of 43 that have no magnetic order. Its competing phases and elements may have used any of our builds. Put on one zero, their energies agreed within 0.13 meV per atom in nine of ten, but about one magnetic run in fifty ended in another state."}, "notes": ["The moments are spins alone, and a site's is that within a sphere whose radius is about 0.4 of its atom's shortest bond.", "The values with spin–orbit coupling rest on a further run, with no atom moved and the spins started along c. All the others leave it out. A small change in an actinide's spin doesn't show that the coupling matters little.", "The polarisation is averaged over about 0.1 eV.", "A partly filled 5f shell has several states in r²SCAN, and a calculation can end in one that is up to 0.1 eV per atom above the lowest, with another gap and another ranking of the magnetic orders.", "The moments on uranium are the spins alone, without the orbital moment, which opposes the spin and is usually as large or larger. The real moments on uranium, and their order, may be quite different, or they may vanish.", "r²SCAN+rVV10 can give a metal moments that are too large, or that the real one lacks, and can choose the wrong order."], "caution": "Some of these results are doubtful; see the notes after them.", "structure": {"cell": {"a": 7.122, "b": 4.103, "c": 7.967, "beta": 107.25}, "sites": [["Rb", "1a", 0, 0, 0], ["Rb", "1e", 0.5, 0.5, 0], ["Y", "1f", 0, 0.5, 0.5], ["U", "1g", 0.5, 0, 0.5], ["S", "2m", 0.2266, 0, 0.6947], ["S", "2n", 0.2617, 0.5, 0.3032]], "relaxed_in": "r²SCAN+rVV10", "starting_structure": "a calculated one from the Alexandria database"}, "values": {"magnetic_order": "ferromagnetic", "kind_of_order_is_decided_in_this_method": false, "net_moment_μB_per_formula_unit": 3.0, "magnetisation_T": 0.16, "site_moments_μB": {"Y": 0.03, "U": 2.56}, "spin_polarisation_at_fermi_level_percent": 100, "whole_band_gap_of_the_insulating_spin_eV": 2.93, "with_spin_orbit": {"sizes_of_spin_moments_μB": {"U": 2.37}, "net_spin_moment_μB_per_formula_unit": 2.87}, "without_it_on_the_same_k_points": {"sizes_of_spin_moments_μB": {"U": 2.55}, "net_spin_moment_μB_per_formula_unit": 3.0}, "list_of_orders": [{"order": "parallel spins", "energy_meV_per_magnetic_atom": 0}, {"order": "spins opposed in none of the U–U pairs at 4.10 Å, all at 7.12 Å and all at 7.97 Å", "energy_meV_per_magnetic_atom": 2.0}, {"order": "spins opposed in none of the U–U pairs at 4.10 Å, all at 7.12 Å and none at 7.97 Å", "energy_meV_per_magnetic_atom": 3.2}, {"order": "spins opposed in none of the U–U pairs at 4.10 Å, none at 7.12 Å and all at 7.97 Å", "energy_meV_per_magnetic_atom": 3.2}, {"order": "spins opposed in all of the U–U pairs at 4.10 Å, all at 7.12 Å and none at 7.97 Å", "energy_meV_per_magnetic_atom": 18.0}]}, "ground_state": {"method": "r²SCAN+rVV10", "program": "dft", "energy_above_hull_meV_per_atom": 4}, "notes_on_the_results": {"notes": ["By their coarse meshes of k-points, the list's energies can be several meV off.", "The magnetic order is undecided, since the lowest states are too close to rank with confidence. One of them has opposed spins and no net moment, and the values are for another.", "This is the lowest state found from ten collinear starts. The list's distances and energies, per U, are from rougher runs with fewer k-points, on the structure relaxed from parallel spins. With the full k-points, and relaxed only where that promised a gain, the best other state lies 1.8 meV per U higher. The list leaves out further states, from +8.3 up.", "It is a half-metal, with its gap in the minority spin. r²SCAN puts the filled 5f levels of uranium too high and the empty ones too low, which can close a gap, and then makes its magnetic order and spin polarisation unreliable.", "The ground state's bands, in r²SCAN+rVV10, touch or overlap only slightly, and that functional can close a real gap."]}}